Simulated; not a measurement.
{"film": "amorphous In–Ga–Zn oxide (In:Ga:Zn = 3:2:1)", "defect": "one added H", "series": "Added H atoms in amorphous In–Ga–Zn oxide (In:Ga:Zn = 3:2:1), from site to site", "method": "Plane-wave PAW DFT in our DFT code, at the one k-point (¼, ¼, ¼) and at the film's own fixed lattice. r²SCAN found the structures, with the middle of a smooth cutoff at 330 eV in the searches and then at 540 eV. HSE06, DD-PBE0 and HISS are single points at those structures, at 510 eV. DD-PBE0 has 1/ε∞ = 0.267 of exact exchange, by the film's calculated ε∞, and HISS is a double range-separated hybrid. An even number of electrons was relaxed without spin, and then tested for a lower magnetic state in r²SCAN, but in the hybrids only at saddles with a narrow gap. \"HSE06, relaxed\" is no single point, but has each structure converged again in HSE06. At each charge DFT relaxed starting structures about the site, and for a full shell that stayed there a learned potential proposed more. The lowest form at the site was taken, which needn't be the lowest in the cell. Where hops were searched, it then settled, step by step, into any lower minimum that it reaches with its electrons kept, either over less than 0.2 eV or, if that minimum is no hop away, by a way no higher than its lowest hop. Values are for the settled form unless they say otherwise. H was searched throughout one sphere, of radius 3.5 Å about an O, so its forms lie at different places. At +1 it's a hydroxyl. At −1 it was searched as H⁻ on metal, and separately as a hydroxyl beside two electrons that metals trap within 4.2 Å of the H, and a level takes the lower of those in each method unless it says otherwise. That second search mostly began by drawing two metals together as the O between them made way. It had no learned potential, hops or settling, so how fast its form arises is unknown, and charge 0 wasn't started from it. A formation energy has the Fermi level at the conduction edge, counts O from ½O₂ and H from ½H₂ at rest, and has Kumagai and Oba's correction for a charge's images. A level (q/q′) is the Fermi level at which those charges tie. Levels are counted from the same method's conduction edge in the perfect cell, with its atoms at rest, so a negative one is in the gap and a positive one in the band. That edge is at Γ, from a 2×2×2 mesh. Electrons that spread over more than a quarter of the atoms are the band's, and give no value. Atoms' shares and charges, lengths and harmonic wavenumbers are r²SCAN's. A free energy adds the ideal gas and three modes for each atom that comes or goes, and no other change in the film's vibrations or edges. To see whether the glass itself had relaxed, each full shell's form was undone, with any missing O put back in the best of up to 25 holes. A form one hop away wasn't, and may include such a gain. It's the end of one of the lowest few hops, and others may end lower. In, Ga and Zn count as bonded to O within 2.65, 2.35 and 2.5 Å, and to H within 2.45, 2.2 and 2.25. A bond to O is broken or made if it passes that by 0.15 Å on both sides. Coordinates are in Å from the O, the vacant site, the H or the middle of two H.", "film's_making": "The film is modelled by 8 cubic, periodic and stoichiometric cells of 174 atoms, with no surface and no hydrogen of their own. A learned potential cooled each from a melt, at 10 K/ps from 1,900 to 700 K, at no pressure. r²SCAN relaxed the cells to zero pressure, though a cube keeps a shear stress of about 1 GPa, and aged them: it put a vacancy (neutral, and +2) or a proton at each O, or a hydride beside each metal atom, relaxed, undid that and relaxed again, and kept any form that was over 0.04 eV lower with no O–O or metal–metal bond. A wider search can still find lower ones. A sputtered or ALD film isn't made so, and its structure may differ.", "known_errors": "At 34 sites r²SCAN's search was repeated with twice the effort and another seed. Of their 60 forms, 49 kept their energy within 0.05 eV. Seven came out lower, by up to 0.4 eV (about 30% of r²SCAN's gap), and four higher, by up to 0.75. Forms in five compositions were relaxed again in cells eight times as large, in r²SCAN at the lower cutoff and with no new search. Some bare vacancies then gave their electrons to the band, and fell by 0.4 to 1.5 eV (30% of r²SCAN's gap or more), so the small cell can hold forms that a film wouldn't. They were all three neutral ones whose filled level lay within 0.3 eV of the conduction edge, three of 13 from there to 0.7, and seven of nine at +1 within 0.6, but none of 13 deeper forms. With electrons kept at the defect, 39 levels moved by 0.05 eV (root mean square; 4% of that gap), and 81 formation energies by 0.06, but 20 others, in which more than five atoms move over 0.5 Å, by 0.18 (15%). At the same structures, 16 r²SCAN levels differed in VASP by 0.04 eV, and 40 formation energies by 0.07 (root mean squares; 3 and 5% of the gap). From each method's conduction edge, 29 levels lay on average 0.57 eV higher in r²SCAN than in the RPA with G₀W₀'s edge, and 0.40 higher in HSE06 (19 and 14% of G₀W₀'s gap). DD-PBE0's and HISS's differed from the RPA's by 2 and 5% of it (root mean squares), though their gaps are 17% wider. Those tests were made before the hydroxyl was searched at −1. With about twice the starts its energy stayed within 0.05 eV at 17 of 24 sites, fell at six, by up to 0.3 eV (about 25% of r²SCAN's gap), and rose at one, by 0.4. A site then also starts from the whole cell's other minima, which lowered about one in eight, by a median of 0.3 eV and up to 1.2. Others may be missed by as much. In cells eight times as large, 20 forms with two electrons trapped beside one H were relaxed again too. Five of the nine whose filled level lay over r²SCAN's conduction edge or within 0.3 eV of it gave them to the band, but none of 11 deeper ones. With their electrons kept, their levels moved by 0.05 eV (root mean square; 3% of r²SCAN's gap). With the hydroxyl, 13 r²SCAN levels differed in VASP by 0.02 eV (2% of the gap), and 11 lay on average 0.57 eV over the RPA's, HSE06's 0.36 over, DD-PBE0's 0.04 under and HISS's 0.06 over (19, 12, 1 and 2% of G₀W₀'s gap). The correction for images puts its whole charge at the H, which by a model of two point charges lowers its level by about 0.02 eV.", "lab_check": "We found no measured thermodynamic level or formation energy of this defect in an amorphous film, so those and their trends with composition are unchecked. r²SCAN and HSE06 make H a shallow donor in crystalline ZnO, In₂O₃ and β-Ga₂O₃, as H or muonium is observed to be, while DD-PBE0 and HISS put its (+1/−1) level 0.3 eV under β-Ga₂O₃'s conduction edge. In dense amorphous InGaZnO₄ each method makes the lowest H⁺ stabler than the lowest H⁻ up to the conduction edge, in all eight cells, and in HSE06 no neutral atom was stable at any of 58 sites, as measured carriers and muons imply. A hydroxyl beside two trapped electrons, which was searched after that check, is stabler than the cell's lowest H⁺ at the edge in one of them in DD-PBE0 and HISS, and in none in r²SCAN or HSE06. With no bar set, H⁻'s filled level there (at the 50 or so sites where it stood out from the valence band) was on average 27% shallower in HSE06 than a measured state that grows with H but may be OH's, and 3 to 6% deeper in HISS and DD-PBE0. Five of hydrogen's harmonic wavenumbers in crystalline ZnO and In₂O₃ were 5.3% from measured ones in r²SCAN (root mean square, with the stretches' anharmonicity taken out), which just misses our bar of 5%. HSE06's gap of amorphous InGaZnO₄ is 21% under measured ones, and DD-PBE0's and HISS's are 8 to 9% over.", "cell": {"atoms": "In36 Ga24 Zn12 O102", "side_Å": 12.99, "film's_density_g/cm³": 6.15}, "site": "cell 3, site 129, an O that was chosen at random, apart from its cell's others", "cell's_gap_eV": {"r²SCAN": 1.45, "HSE06": 2.5, "DD-PBE0": 3.36, "HISS": 3.44, "HSE06, relaxed": 2.59}, "calculated_static_permittivity_in_the_correction": 14.0, "charges": [{"charge": "+1", "starting_structures": "56, of which 18 went to another place or bonding", "hydrogen_is": "a hydroxyl", "hydrogen": [{"nearest_O_Å": 0.992, "next_O_Å": 1.65, "between_those_O_Å": 2.64, "nearest_O's_metals": "Zn at 2.01 Å (4 O), Ga at 2.03 Å (5 O), Zn at 2.12 Å (4 O)", "Bader_charge_e": 0.59}], "from_the_chosen_site_Å": 2.93, "film's_change": {"furthest_move": "In by 0.52 Å", "move_over_0.5_Å": "1 In", "bonds_broken": "2 In–O and 2 Zn–O", "bonds_made": "1 In–O and 1 Zn–O"}, "atoms_within_3.5_Å_xyz": "H 0.00 0.00 0.00; O -0.67 -0.54 0.49; O 0.90 0.97 -0.99; Ga -2.21 0.76 0.56; Zn -0.22 -2.43 -0.05; O -0.85 2.12 1.12; Zn 2.38 -0.64 -0.76; In 1.30 1.70 1.46; O -1.97 1.18 -1.28; In 0.25 -0.26 -2.65; O 1.87 -2.03 0.49; Zn -0.88 -0.69 2.60; O 0.41 -2.14 -1.82; In -0.40 2.67 -1.03; O 0.97 0.13 2.85; O 3.05 0.44 0.76; O -2.79 -0.53 1.79", "H's_wavenumbers_cm⁻¹": [3120, 1200, 1011], "formation_energy_eV": {"r²SCAN": -1.02, "HSE06": -0.98, "DD-PBE0": -0.63, "HISS": -0.77, "HSE06, relaxed": -0.93}, "of_which_the_images'_correction_in_r²SCAN_eV": 0.09, "to_add_for_a_free_energy_eV": {"for its H, against 0.05 bar of H₂": {"100 °C": 0.45}}}, {"charge": "0", "searched_without": "any start from the hydroxyl beside trapped electrons, which with one electron may be a form too, and the lowest", "starting_structures": "2, of which 1 trapped their charge elsewhere in the film and 1 gave electrons to the conduction band", "no_form": "r²SCAN found none here, and the hybrids weren't tried."}, {"charge": "−1", "searched_as": "H⁻ on metal", "starting_structures": "45, of which 7 went to another place or bonding and 11 gave electrons to the conduction band", "hydrogen_is": "H on metal", "hydrogen": [{"nearest_O_Å": 2.345, "its_metals": "Ga at 1.59 Å (3 O), In at 2.26 Å (6 O)", "Bader_charge_e": -0.45}], "from_the_chosen_site_Å": 2.63, "film's_change": {"furthest_move": "Ga by 0.83 Å", "move_over_0.5_Å": "1 Ga", "bonds_broken": "1 Ga–O"}, "atoms_within_3.5_Å_xyz": "H 0.00 0.00 0.00; Ga 1.30 0.64 0.65; In 0.50 -1.90 -1.12; O -1.07 -2.07 0.30; O 1.04 -0.17 -2.23; O 0.96 0.06 2.45; O 0.79 2.37 0.94; Zn -1.29 2.34 0.36; In 0.01 -1.80 2.11; O 2.90 0.16 -0.15; O -0.48 2.53 -1.43; O 1.57 -2.39 0.76; O -2.90 1.33 0.60; In -0.12 1.26 -3.10; O -1.72 -0.79 2.86", "H's_wavenumbers_cm⁻¹": [1802, 819, 757], "highest_filled_Kohn–Sham_level_with_over_8%_on_H,_where_near_or_over_the_valence_edge_eV": {"HSE06": -2.35, "DD-PBE0": -3.2, "HISS": -3.24, "HSE06, relaxed": -2.44}, "formation_energy_eV": {"r²SCAN": 1.2, "HSE06": 1.02, "DD-PBE0": 0.63, "HISS": 0.49, "HSE06, relaxed": 0.97}, "of_which_the_images'_correction_in_r²SCAN_eV": 0.09, "to_add_for_a_free_energy_eV": {"for its H, against 0.05 bar of H₂": {"100 °C": 0.33, "250 °C": 0.45}}}, {"charge": "−1", "searched_as": "a hydroxyl beside two trapped electrons", "starting_structures": "98, of which 58 gave electrons to the conduction band, 8 went to another place or bonding and 5 trapped their charge elsewhere in the film", "hydrogen_is": "a hydroxyl", "hydrogen": [{"nearest_O_Å": 0.973, "next_O_Å": 2.18, "between_those_O_Å": 2.62, "nearest_O's_metals": "Ga at 1.96 Å (4 O), In at 2.17 Å (6 O)", "Bader_charge_e": 0.59}], "trapped_electrons": {"of_the_highest_filled_level": "In with 4 O has 20% (and gains 0.53 e), In with 5 O has 17% (and gains 0.50 e)", "closest_of_those_metals": "In–In at 3.12 Å, against 3.69 in the perfect film"}, "from_the_chosen_site_Å": 3.2, "film's_change": {"furthest_move": "O by 1.68 Å", "move_over_0.5_Å": "1 O and 1 Ga", "bonds_broken": "1 In–O and 1 Ga–O", "bonds_made": "1 Ga–O"}, "atoms_within_3.5_Å_xyz": "H 0.00 0.00 0.00; O 0.89 0.11 -0.38; O -0.16 -2.09 0.58; Ga 2.21 0.83 0.88; O -1.96 1.42 0.80; In 1.47 -1.93 -0.80; Zn -0.42 2.54 0.59; O 1.67 0.11 2.49; O 0.44 2.74 -1.17; Zn -2.33 -0.07 1.95; In 0.86 -1.80 2.38; O 1.63 2.52 1.17; In 1.02 1.34 -2.75; O -0.86 -0.70 3.10; Ga -1.76 -2.82 0.82; O -3.05 -1.52 0.61", "H's_wavenumbers_cm⁻¹": [3620, 939, 646], "trapped_electrons'_Kohn–Sham_level_eV": {"r²SCAN": -0.2, "HSE06": -0.7, "DD-PBE0": -1.45, "HISS": -1.14, "HSE06, relaxed": -0.95}, "formation_energy_eV": {"r²SCAN": 0.99, "HSE06": 0.73, "DD-PBE0": 0.37, "HISS": 0.45, "HSE06, relaxed": 0.66}, "of_which_the_images'_correction_in_r²SCAN_eV": 0.06, "to_add_for_a_free_energy_eV": {"for its H, against 0.05 bar of H₂": {"100 °C": 0.44}}, "relaxed_at_+1,_in_r²SCAN_at_the_lower_cutoff": {"over_the_form_given_at_+1_eV": 1.09, "film's_furthest_atom_from_its_first_place_Å": 1.18}}], "level_(+1/−1)_from_the_conduction_edge_eV": {"r²SCAN": 1.01, "HSE06": 0.85, "DD-PBE0": 0.5, "HISS": 0.61, "HSE06, relaxed": 0.8}, "that_level_with_each_form_at_−1_eV": {"searched as H⁻ on metal": {"r²SCAN": 1.11, "HSE06": 1.0, "DD-PBE0": 0.63, "HISS": 0.63, "HSE06, relaxed": 0.95}, "searched as a hydroxyl beside two trapped electrons": {"r²SCAN": 1.01, "HSE06": 0.85, "DD-PBE0": 0.5, "HISS": 0.61, "HSE06, relaxed": 0.8}}, "stable_charge_at_the_conduction_edge,_before_any_hop": {"r²SCAN": "+1", "HSE06": "+1", "DD-PBE0": "+1", "HISS": "+1", "HSE06, relaxed": "+1"}, "those_methods_agree_on_it": true, "notes": ["In the second form at −1, in r²SCAN, the highest filled level lies over the conduction edge or within 0.3 eV of it, so in a larger cell the band may take its electrons.", "In the second form at −1, the film doesn't go back once the defect is undone, but in r²SCAN stays 0.19 eV over where it began."], "note_on_the_runs": "A run of rough relaxations has up to four, with the time of all and the steps of the longest.", "run_times": ["rough r²SCAN relaxations of a search, in our DFT code, 30 runs (174 to 175 atoms): 59 to 699 s each on 8 vCPUs (AMD EPYC, Intel Xeon).", "relaxations with a learned potential, and not DFT, 2 runs (175 atoms): 9 to 10 s each on one shared H100.", "r²SCAN relaxation and single point, in our DFT code, 5 runs (174 to 175 atoms): 190 to 756 s each on 8 vCPUs (AMD EPYC, Intel Xeon).", "single points in HSE06, DD-PBE0, HISS, with the search for lower states, in our DFT code, 3 runs (175 atoms): 41 to 44 s each on one H100.", "HSE06 relaxation and single point, in our DFT code, 3 runs (175 atoms): 24 to 30 s each on one H100.", "r²SCAN force constants by finite differences, in our DFT code, 3 runs (175 atoms): 181 to 540 s each on 8 vCPUs (AMD EPYC, Intel Xeon).", "rough r²SCAN relaxations of a search, in our DFT code, 29 runs (174 to 175 atoms): 207 to 1,832 s each on 4 vCPUs (AMD EPYC, Intel Xeon).", "the molecule H₂ in each method, in our DFT code (2 atoms): 179 s on 8 vCPUs (AMD EPYC).", "single points in HSE06, DD-PBE0, HISS, with the search for lower states, in our DFT code (174 atoms): 47 s on one H200.", "HSE06 relaxation and single point, in our DFT code (174 atoms): 20 s on one H200.", "single points in r²SCAN, HSE06, DD-PBE0, HISS, with the search for lower states, in our DFT code (174 atoms): 126 s on one H200.", "single points in HSE06, with the search for lower states, in our DFT code (174 atoms): 36 s on one H200."]}